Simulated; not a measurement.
{"formula": "LaMo3(BO3)4", "space_group": "R32", "property": "electronic permittivity and Born charges", "method": {"name": "HSE06 perturbation theory, with the ions held, on the structure from r²SCAN+U (U = 2.7 eV on Mo), in its magnetic order and averaged over that order's domains", "program": "dft", "known_error": "In our tests of HSE06 on 15 magnetic insulators, beside four in which it gave no value or didn't finish, the electronic permittivity was typically 6% from the measured one, and no crystal's mean error was much over 10%, except in two compounds of Eu, whose values were 20 and 51% too high, but no tested crystal had a moment on a 4d or 5d metal."}, "notes": ["The indices and the reflectance, at normal incidence, hold well below the gap and above the vibrations, and the polarisability is by Clausius and Mossotti's relation. A single permittivity is a mean over directions, and the single index and the reflectance follow from the mean electronic permittivity. The principal indices are listed lowest first, and the birefringence is their spread.", "Tensors have x along a and y in the plane of a and b, and a Born tensor is that of the atom at its site's listed position, with a row for each direction of the field. An element's sites are numbered in the structure's order.", "The structure's stability wasn't tested in HSE06.", "The remaining notes are on the crystal's structure and ground state.", "The gap in r²SCAN+U may be too narrow, but a U on Mo or W can also open a gap in a crystal that is really a metal.", "r²SCAN+U can choose the wrong magnetic order, or give one to a crystal that really has none."], "caution": "The crystal's structure or ground state is in some doubt; see the notes after the results.", "values": {"electronic_permittivity": 3.76, "refractive_index": 1.94, "principal_refractive_indices": [1.895, 1.962, 1.962], "birefringence": 0.067, "reflectance_below_the_gap": 0.102, "electronic_polarisability_Å3_per_formula_unit": 25.9, "electronic_permittivity_tensor": [[3.85, 0, 0], [0, 3.85, 0], [0, 0, 3.59]], "born_charges_e": [{"site": "La", "mean": 4.19, "tensor": [[4.19, 0, 0], [0, 4.19, 0], [0, 0, 4.2]]}, {"site": "Mo", "mean": 3.43, "tensor": [[3.36, 0, 0], [0, 3.21, 0.01], [0, -0.05, 3.71]]}, {"site": "B1", "mean": 2.63, "tensor": [[3.65, 0, 0], [0, 3.65, 0], [0, 0, 0.58]]}, {"site": "B2", "mean": 2.47, "tensor": [[3.22, 0, 0], [0, 3.34, 0.08], [0, 0.28, 0.84]]}, {"site": "O1", "mean": -2.02, "tensor": [[-3.05, 0, 0], [0, -1.5, -0.4], [0, -0.48, -1.52]]}, {"site": "O2", "mean": -2.02, "tensor": [[-3.21, 0, 0], [0, -1.36, -0.59], [0, -0.55, -1.49]]}, {"site": "O3", "mean": -2.06, "tensor": [[-2.91, -0.18, -0.42], [-0.18, -1.71, -0.65], [-0.44, -0.57, -1.57]]}]}, "structure": {"cell": {"a": 9.876, "c": 8.031}, "sites": [["La", "3a", 0, 0, 0], ["Mo", "9d", 0.5529, 0, 0], ["B", "3b", 0, 0, 0.5], ["B", "9e", 0.4443, 0, 0.5], ["O", "9e", 0.5847, 0, 0.5], ["O", "9e", 0.8608, 0, 0.5], ["O", "18f", 0.0231, 0.2149, 0.1783]], "relaxed_in": "r²SCAN+U (U = 2.7 eV on Mo)", "starting_structure": "a calculated one from the Alexandria database"}, "ground_state": {"method": "r²SCAN+U", "program": "dft", "energy_above_hull_meV_per_atom": 27, "magnetic_order": "antiferromagnetic"}, "notes_on_the_results": {"notes": ["The remaining notes are on the crystal's structure and ground state.", "A U works against bonds between atoms of Mo or W, and favours moments in their place. In this crystal, atoms of Mo or W have moments, and their polyhedra share edges or faces. Not all such neighbours really bond. But if these do, their moments, their couplings and the gap may be false, and a form with shorter bonds may be more stable. An oxide may also seem much more stable than it is: of 36 with such moments, the U lowered the energy above the hull in 28, and by over 100 meV per atom in 11."]}, "run_times": {"this_property": ["HSE06 single point (40 atoms, 9 k-points, spin-polarised): 36 s on 16 vCPUs (AMD EPYC).", "HSE06 DFPT permittivity and Born charges with their ground state (40 atoms, 9 k-points, further k-points of its own for the field's response, spin-polarised): 4.8 min on 32 vCPUs (AMD EPYC).", "Together these used 2.7 vCPU-hours."]}}